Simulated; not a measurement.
{"formula": "NiRu2Al3", "space_group": "Cmmm", "property": "plasma frequency and Fermi velocity", "method": {"name": "r²SCAN", "program": "The DFT code and BoltzTraP2 26.3.1", "known_error": "In our tests on 28 metals, its plasma frequencies missed the measured ones by 13% in the median and were mostly too high, most of all in the magnets Fe and FeSn, at 1.7 and 2.6 times the measured."}, "notes": ["BoltzTraP2 interpolated the bands from 432 irreducible k-points. The sums over the Fermi surface are at 300 K, without spin–orbit coupling. The plasma frequency is Drude's, unscreened. All electrons are taken to have one mean free path λ, which isn't calculated. Correlations that make electrons heavier are left out."], "structure": {"cell": {"a": 4.105, "b": 12.364, "c": 3.023}, "sites": [["Ni", "2a", 0, 0, 0], ["Ru", "4i", 0, 0.3393, 0], ["Al", "2c", 0.5, 0, 0.5], ["Al", "4j", 0, 0.1682, 0.5]], "relaxed_in": "r²SCAN", "starting_structure": "a calculated one from the Alexandria database"}, "values": {"plasma_frequency_eV": 4.93, "rms_fermi_velocity_1e5_m_per_s": 7.36, "resistivity_times_mean_free_path_1e-16_ohm_m2": 15.3, "lowest_plasma_frequency_eV": 4.14, "highest_plasma_frequency_eV": 5.57, "resistivity_times_mean_free_path_along_best_axis_1e-16_ohm_m2": 12.2, "resistivity_times_mean_free_path_along_worst_axis_1e-16_ohm_m2": 20.5}, "ground_state": {"method": "r²SCAN", "program": "dft", "energy_above_hull_meV_per_atom": 0, "magnetic_order": "none"}, "notes_on_the_results": {"notes": ["The plasma frequency is 5.57 eV along a, 4.98 along b and 4.14 along c, with a root mean square of 4.93. On their own k-mesh, these sums have 0.22 states per eV and atom at the Fermi level.", "The resistivity times λ is 12.2 × 10⁻¹⁶ Ω m² along a, 15.3 along b and 20.5 along c, with a harmonic mean of 15.3."]}, "run_times": {"this_property": ["r²SCAN single point with band energies, 2 runs (6 atoms, 560 k-points): 13 s (bands at 170 k-points) and 17 s (bands at 320 k-points) on 4 vCPUs (AMD EPYC).", "r²SCAN single point with band energies (6 atoms, 560 k-points, bands at 432 k-points): 8 s on 16 vCPUs (AMD EPYC).", "BoltzTraP2, band interpolation and Boltzmann transport, 2 runs (6 atoms, 5 bands): 12 s (170 irreducible k-points) and 12 s (432 irreducible k-points) on 4 vCPUs (Intel Xeon).", "Together these used 5.7 vCPU-minutes."]}}